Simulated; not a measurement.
{"formula": "Rb2AgYbCl6", "space_group": "Fm-3m", "property": "orbital make-up of the electronic states", "method": {"name": "r²SCAN+rVV10, with Löwdin's projections of the states", "program": "our DFT code", "known_error": "In our tests on 61 crystals, our DFT code and VASP agreed within 0.05 eV on a centre and 1 point on a share nine times in ten, but another choice of orbitals often changes a share by 10 to 60% of itself, and typically moves a centre by 0.1 eV, or by 0.3 for an early metal's d and 0.7 for a metal's p."}, "notes": ["Our DFT code projects the states on free atoms' orbitals, made orthogonal by Löwdin's method, and our own script averages over energy, so counts and shares are approximate.", "A shell's centre is the mean energy of the middle 80% of its filled states, over all its element's atoms, and its marks are the means around their 10% and 90% points. Its count includes its share of the bonds, so a formally empty shell has one too.", "Energies are from the valence-band top, and states are counted down to −12 eV, or −17 for Rb 4p, Yb 5d and Cl 3p. A shell may have gaps between its marks, so its centre is a mean and needn't be a level. Weight in a distant band can pull a mark far out, and the centre too.", "The shares of the highest filled and the lowest empty state are means over any states that are degenerate with them. Those within 0.3 eV can differ, since a flatter band nearby can outweigh that state.", "The rest of the states lies in shells that aren't named, such as most elements' outer s, or in no orbital, as between the atoms. Most metals' empty p shells aren't projected on, so their neighbours' counts and shares take in part of that weight.", "The d shell of Yb is wide enough to take in part of the neighbours' states, so its weight in the filled states can be too high.", "These states are calculated without spin–orbit coupling, which would split Rb 4p and Yb 4f.", "The remaining notes are on the crystal's structure and ground state.", "r²SCAN binds trivalent Yb too weakly, by about 0.6 eV for each Yb atom beyond its usual error, and divalent YbCl₂ by 0.4, in our tests against measurement. It also puts Yb's filled 4f levels too high, which narrows the gap of a compound of divalent Yb or closes it.", "Beside the open 4f shell of trivalent Ce, Eu or Yb, the gap in r²SCAN+rVV10 usually opens at the 4f levels, and was 4 to 8 times too narrow in our tests on five oxides.", "r²SCAN+rVV10 can choose the wrong magnetic order, or give one to a crystal that really has none."], "caution": "The crystal's structure or ground state is in some doubt; see the notes after the results.", "values": {"filled_shells": {"Rb 4p": {"electrons_per_atom": 6.0, "centre_eV": -9.85, "lower_mark_eV": -9.9, "upper_mark_eV": -9.8}, "Ag 4d": {"electrons_per_atom": 9.8, "centre_eV": -1.91, "lower_mark_eV": -3.7, "upper_mark_eV": -0.4}, "Yb 5d": {"electrons_per_atom": 1.9, "centre_eV": null, "lower_mark_eV": null, "upper_mark_eV": -1.9}, "Yb 4f": {"electrons_per_atom": 13.2, "centre_eV": -1.66, "lower_mark_eV": -2.5, "upper_mark_eV": -0.8}, "Cl 3p": {"electrons_per_atom": 5.6, "centre_eV": -2.39, "lower_mark_eV": -3.8, "upper_mark_eV": -1.1}}, "shares_within_0.3_eV_of_the_valence_band_top_percent": {"Ag 4d": 43, "Cl 3p": 42, "Yb 4f": 11, "Yb 5d": 1, "the rest": 3}, "shares_within_0.3_eV_of_the_conduction_band_bottom_percent": {"Yb 4f": 76, "Cl 3p": 15, "Ag 4d": 7, "the rest": 1}, "shares_of_the_highest_filled_state_percent": {"Cl 3p": 49, "Ag 4d": 43, "Yb 4f": 6, "the rest": 2}, "shares_of_the_lowest_empty_state_percent": {"Yb 4f": 94, "Cl 3p": 4, "the rest": 1}}, "structure": {"cell": {"a": 10.454}, "sites": [["Rb", "8c", 0.25, 0.25, 0.25], ["Ag", "4a", 0, 0, 0], ["Yb", "4b", 0.5, 0.5, 0.5], ["Cl", "24e", 0.2532, 0, 0]], "relaxed_in": "r²SCAN+rVV10", "starting_structure": "a guess, made by putting other elements into another crystal's structure, and relaxing or resizing it with learned potentials"}, "ground_state": {"method": "r²SCAN+rVV10", "program": "our DFT code", "energy_above_hull_meV_per_atom": 0, "magnetic_order": "antiferromagnetic"}, "notes_on_the_results": {"notes": ["Part of Yb 5d lies far down, among the s bands, which pull its lower mark down to −14.6 eV, and can pull its centre too, which comes out at −5.88 eV, so neither is given as a value.", "The highest energy at which Rb 4p holds most of the states is −9.80 eV, and the next band begins 5.00 eV above that.", "The remaining notes are on the crystal's structure and ground state.", "A distortion to a lower symmetry strains the crystal by up to 0.5% and shifts atoms by up to 0.02 Å, which is averaged out in the structure that is given."]}, "run_times": {"this_property": ["Our DFT code, r²SCAN+rVV10 single point with density of states (20 atoms, 5×5×5 k-mesh, 9×9×9 k-mesh for the density of states, spin-polarised): 2.0 min on 16 vCPUs (Intel Xeon)."]}}